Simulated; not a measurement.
{"formula": "NiRhIr2", "space_group": "C2/m", "property": "Bader charges", "method": {"name": "r²SCAN, with Bader's analysis of the density", "program": "our DFT code", "known_error": "In our tests on over 100 crystals, our DFT code's and VASP's mean charges of an element differed by 0.01 e in the median, and by about 0.3 e at most, in perchlorates, where our DFT code's match a calculation with all the electrons."}, "notes": ["A Bader charge is not an oxidation state: in a salt it's usually smaller, and in an alloy it also counts how the atoms share the space.", "Our own script averages the atoms' charges, and gives any maximum of the density on a bond between two like atoms of a non-metal or metalloid to those atoms.", "Electrons between the atoms, as in an electride, count as an atom's unless the density has a maximum there.", "The values leave out spin–orbit coupling.", "The remaining notes are on the crystal's structure and ground state.", "r²SCAN can give a metal moments that are too large, or that the real one lacks, and can choose the wrong order."], "values": {"mean_charges_e": {"Ni": 0.33, "Rh": 0.04, "Ir": -0.18}, "mean_basin_volumes_Å3": {"Ni": 10.1, "Rh": 13.5, "Ir": 14.9}}, "structure": {"cell": {"a": 8.768, "b": 2.685, "c": 4.611, "beta": 100.33}, "sites": [["Ni", "2a", 0, 0, 0], ["Rh", "2d", 0, 0.5, 0.5], ["Ir", "4i", 0.2511, 0, 0.7546]], "relaxed_in": "r²SCAN", "starting_structure": "a calculated one from the Alexandria database"}, "ground_state": {"method": "r²SCAN", "program": "our DFT code", "energy_above_hull_meV_per_atom": 27, "magnetic_order": "ferromagnetic"}, "run_times": {"this_property": ["Our DFT code, r²SCAN single point with Bader charges (4 atoms, 4,320 k-points, spin-polarised): 1.7 min on 16 vCPUs (Intel Xeon)."]}}